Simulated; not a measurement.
{"formula": "Mn2OF3", "space_group": "Pnma", "property": "magnetic ordering temperature, exchange couplings and magnons", "method": {"name": "r²SCAN+U (U = 1.7 eV on Mn) fit to collinear orders' energies, with a classical Monte Carlo", "program": "The DFT code and UppASD 6.0.2", "known_error": "On oxides and fluorides with a U it was mostly too low, and came within a quarter of the measured ordering temperature for 7 of 9 in our first test but only 1 of 11 in a second, where it gave 0.1 to 2 times the measured one, and it was far too high for a ferromagnetic iodide."}, "notes": ["These values belong to the calculated collinear order, which may well not be the real one, and another order would have others.", "The couplings are from the energies of collinear orders, with the relaxed crystal held. 13 runs were made, in cells of up to 48 atoms. The k-meshes have 16 to 36 points.", "The Curie–Weiss temperature is much rougher than an ordering temperature, and can have the wrong sign where couplings compete.", "A coupling's neighbours are the number of such pairs that an atom of its first site has, on average.", "With a U the couplings and magnons may still be too strong. Classical spins order too low, which can hide that in the temperature.", "An element's sites are numbered as they come in the structure.", "The remaining notes are on the crystal's structure and ground state.", "In our tests on five chlorides and bromides, the gap in r²SCAN with a U was up to 1.5 eV too narrow. We have tested no fluoride, whose gap may be several eV too narrow.", "r²SCAN+U can choose the wrong magnetic order, or give one to a crystal that really has none."], "caution": "The crystal's structure or ground state is in some doubt; see the notes after the results.", "values": {"neel_temperature_K": 58, "mean_field_temperature_K": 210, "curie_weiss_temperature_K": 90, "model_keeps_the_order": null, "magnon_bandwidth_meV": null, "mean_spins_with_what_they_induce_μB": {"Mn1": 4.0, "Mn2": 5.0}, "chief_couplings": [{"pair": "Mn1–Mn1", "distance_Å": 3.03, "neighbours": 2, "spins": "parallel", "J_meV": 25.4}, {"pair": "Mn1–Mn2", "distance_Å": 3.13, "neighbours": 2, "spins": "parallel", "J_meV": 5.2}, {"pair": "Mn1–Mn2", "distance_Å": 3.73, "neighbours": 2, "spins": "opposed", "J_meV": 2.2}, {"pair": "Mn1–Mn2", "distance_Å": 3.88, "neighbours": 2, "spins": "opposed", "J_meV": -2.1}, {"pair": "Mn2–Mn2", "distance_Å": 3.96, "neighbours": 4, "spins": "opposed", "J_meV": -2.7}]}, "structure": {"cell": {"a": 10.299, "b": 6.07, "c": 5.033}, "sites": [["Mn", "4a", 0, 0, 0], ["Mn", "4c", 0.2347, 0.25, 0.4774], ["O", "4c", 0.4265, 0.25, 0.3424], ["F", "4c", 0.0874, 0.25, 0.7519], ["F", "8d", 0.1623, 0.0104, 0.2145]], "relaxed_in": "r²SCAN+U (U = 1.7 eV on Mn)", "starting_structure": "a calculated one from the Materials Project"}, "ground_state": {"method": "r²SCAN+U", "program": "dft", "energy_above_hull_meV_per_atom": 57, "magnetic_order": "antiferromagnetic"}, "notes_on_the_results": {"notes": ["They are fitted to E = −Σ J e·e over pairs of unit vectors, so a positive J favours parallel spins. There are 7 couplings, out to 5.0 Å, which take in those of longer bonds. Of the couplings, 2 are too small to tell from none, and taken as none. The fit misses the energies by 0.07 meV per spin, where those energies span 36 meV per spin.", "All of one atom's couplings add up to: Mn1 +60.9, Mn2 +21.1 meV. In such a sum each counts as positive where it favours this order. In the model, parallel spins lie 5.3 meV per spin above this order, with the structure held.", "Cooled in UppASD, the model ends in a spiral or canted state, 0.07 meV per spin below this order. That gain is 0.4% of the cooled state's energy. In that state the Mn1–Mn2 pairs at 3.73 Å that are opposed in this order have a mean cosine of −0.34, and the Mn2–Mn2 pairs at 3.96 Å that are opposed in this order have a mean cosine of −0.75. The gain is under twice what the fit misses its own energies by, so it doesn't show which state is really lower.", "In a classical Monte Carlo (UppASD) the cooled state orders at 58 K, against 210 K in mean field. That state isn't the collinear order that was calculated, but is nearly level with it and has no net moment either, so its temperatures are taken for the crystal's.", "With the same couplings, quantum spins that all had one S would have mean-field and Curie–Weiss temperatures (S + 1)/S times as large as these classical ones. But the model's moments differ in size, and if the real spins do too, no such factor holds.", "The remaining notes are on the crystal's structure and ground state.", "Another structure of this formula, one from the Materials Project in space group Imma, lies 26 meV per atom below the crystal."]}, "run_times": {"this_property": ["r²SCAN+U single point, 11 runs (spin-polarised): from 8 s (24 atoms, 36 k-points) to 29 s (48 atoms, 16 k-points) on 16 vCPUs, summing to 3.1 min.", "r²SCAN+U single point, 2 runs (24 atoms, 36 k-points, spin-polarised): 22 to 23 s each on 4 vCPUs (AMD EPYC).", "UppASD, classical Heisenberg Monte Carlo temperature scan with the model's ground state (8 spins and 36 couplings per cell, supercells of some thousands of spins): 30 s on 16 vCPUs (Intel Xeon).", "Together these used 61 vCPU-minutes."]}}